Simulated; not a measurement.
{"reaction": "LaCp3(CO) → LaCp3 + CO", "what": "Loss of CO from carbonyltris(cyclopentadienyl)lanthanum as a neutral molecule, in the gas", "ligands": {"Cp": "cyclopentadienyl", "CO": "carbonyl"}, "about": "Each species is calculated as one uncharged molecule in vacuum, in its lowest form found, whatever its form in a real solid, liquid or vapour. Molecules are chosen to fill series, and some have never been made.", "series": ["Loss of L from LaCp3L as a neutral molecule, in the gas"], "method": {"program": "The DFT code, in Gaussian basis sets, with all electrons and scalar relativity (X2C).", "structures": "Shapes, conformers and spins were searched with the learned potential OrbMol-v2. The lowest few of each spin were then relaxed in PBE0-D3(BJ), which also gave the harmonic vibrations. That used x2c-TZVPPall on C and H, and the energies' basis on other atoms.", "energies": "Single points on those structures, each with a search for lower electronic states, in x2c-TZVPPall (quadruple zeta from K on) with added diffuse functions, and with no counterpoise correction. Open shells are unrestricted, and so is a singlet where that lowers it. Each species has the spin that is lowest in ωB97M-V, which is the main method. ωB97M(2) is a double hybrid.", "CCSD(T)": "On restricted Hartree–Fock orbitals, in x2c-TZVPPall, plus MP2's change on going to x2c-QZVPPall with added diffuse functions. Hf to Hg instead have cc-pwCVTZ-PP and cc-pwCVQZ-PP, with core potentials. The valence is correlated, with any shells just under it, and the rest is frozen. It isn't extrapolated to a complete basis.", "thermal_terms": "An ideal gas at 1 bar, of rigid rotors with PBE0-D3(BJ)'s unscaled harmonic vibrations. The entropy of modes under about 100 cm⁻¹ is damped by Grimme's formula. Only one conformer counts, so entropies and free energies of floppy molecules are rough. All the methods share these terms, and the spin–orbit shift.", "charges_and_bond_orders": "Intrinsic charges and spin populations come from the DFT code's own form of intrinsic atomic orbitals, and bond orders are Wiberg–Mayer indices in similar orbitals.", "spin_orbit_coupling": "Its shift is that of self-consistent two-component PBE0, in a triple-zeta basis with spin–orbit core potentials on heavy atoms. A light degenerate radical has its first-order lowering instead, and a free F, Cl or Br atom has its hydride's shift plus that lowering (an atom's from the DFT code's built-in PBE atom)."}, "check_against_measurements": "This reaction counts as unchecked, as the check had too few cases like it. On 25 measured binding enthalpies of neutral ligands (mostly CO on transition metals, and amines and ethers on group 13), ωB97M-V is off by a mean of 13 kJ/mol (12%), and misses the marks that were set beforehand.", "check_of_the_search": "Of 139 random reactions that were searched again, with 2.5 times the effort and other random starts, 0 of 263 species and 2 of 32 saddles came out over 4 kJ/mol lower. The largest fall in a barrier was 41 kJ/mol (13%). The reaction enthalpies moved by a mean of 0.1 kJ/mol (0.04%). That leaves out 1 whose repeat hadn't ended.", "products_less_reactants": {"enthalpy_at_298_K_kJ_per_mol": {"ωB97M-V": 36.7, "PBE0-D3(BJ)": 41.7, "r²SCAN-D4": 46.0, "ωB97M(2)": 40.1, "CCSD(T)": 38.1}, "agreement": "The 5 values agree on its sign. They span 9 kJ/mol, or 25% of ωB97M-V's.", "its_parts_kJ_per_mol": {"ωB97M-V electronic energy": 41.3, "spin–orbit shift": 0.0, "PBE0-D3(BJ) zero-point energy": -4.9, "heating to 298 K": 0.4}, "PBE0-D3(BJ)_entropy_at_298_K_J_per_mol_K": 135, "ωB97M-V_Gibbs_energy_at_1_bar_kJ_per_mol": {"298 K": -4, "500 K": -32, "700 K": -60}, "D3(BJ)_dispersion's_part_of_PBE0's_value_kJ_per_mol": 12.2}, "the_broken_bond_in_PBE0-D3(BJ)": {"ligand": "CO", "distances_Å": {"La–C": 2.726}, "bond_order": 0.4, "relaxed_force_constant_N_per_m": 42, "ligand's_intrinsic_charge_e": 0.13, "ligand's_Bader_charge_e": -0.04, "electronic_energy_to_part_the_unrelaxed_fragments_kJ_per_mol": 48, "their_relaxation_afterwards_kJ_per_mol": {"the rest": -1, "the ligand": 0}}, "ceilings_on_the_rate": {"method": "A rough ceiling, as no path was searched: the equilibrium constant, times the rate at which the two products would rejoin if every collision of hard spheres 5 Å across did so, and at most kT/h. A barrier to rejoining, a change of spin or the need to line up makes the real rate lower, perhaps by powers of ten. It's the forward rate alone, in the high-pressure limit, so a small molecule at a reactor's pressure can be far slower, and a surface far faster. The rates aren't checked against measurements, and an error of 10 kJ/mol changes one 8-fold at 300 °C. The methods share their entropies, whose error can be tenfold too, and isn't in the spread.", "200 °C": {"log10_of_the_rate_per_s": {"ωB97M-V": 13.0, "PBE0-D3(BJ)": 12.5, "r²SCAN-D4": 12.0, "ωB97M(2)": 12.6, "CCSD(T)": 12.9}, "spread_across_methods_in_powers_of_ten": 1.0, "at the cap that kT/h sets": ["ωB97M-V"]}, "300 °C": {"log10_of_the_rate_per_s": {"ωB97M-V": 13.1, "PBE0-D3(BJ)": 13.1, "r²SCAN-D4": 12.9, "ωB97M(2)": 13.1, "CCSD(T)": 13.1}, "spread_across_methods_in_powers_of_ten": 0.2, "at the cap that kT/h sets": ["ωB97M-V", "PBE0-D3(BJ)", "ωB97M(2)", "CCSD(T)"]}, "400 °C": "In every method it's at the cap that kT/h sets, 10^13.1 per s, so the energies don't limit it."}, "species": [{"species": "LaCp3(CO)", "name": "carbonyltris(cyclopentadienyl)lanthanum", "formula": "C16H15LaO", "spin": "singlet", "starts_relaxed": {"by the learned potential": 48, "by DFT, until clearly higher": 2}, "in_PBE0-D3(BJ)": {"bonds_to_the_centre": [{"ligand": "Cp", "count": 3, "binds": "by 5 of its 5 possible donor atoms", "distances_Å": {"La–C": [2.812, 2.813, 2.829, 2.846, 2.846]}, "sum_of_those_bonds'_orders": 1.03, "ligand's_intrinsic_charge_e": -0.37}, {"ligand": "CO", "count": 1, "distances_Å": {"La–C": 2.726}, "bond_order": 0.4, "relaxed_force_constant_N_per_m": 42, "ligand's_intrinsic_charge_e": 0.13}], "angles_degrees": {"C–La–Cp": [93], "Cp–La–Cp": [120]}, "centre's_charge_e": {"intrinsic": 0.98, "Bader": 1.86}, "dipole_moment_D": 0.77, "highest_filled_level_eV": -5.92, "orbital_gap_eV": 4.21, "zero_point_energy_kJ_per_mol": 675.8, "entropy_at_298_K_J_per_mol_K": 563, "strongest_harmonic_infrared_bands_[cm⁻¹,km/mol]": [[258, 48], [781, 533], [792, 168], [1039, 88], [2229, 311]], "atoms_Å": "La 0.000 0.000 0.000; C 1.600 1.436 -1.814; C 1.220 2.390 -0.843; C -0.152 2.643 -0.996; C -0.623 1.852 -2.070; C 0.462 1.115 -2.577; H 2.598 1.053 -1.972; H 1.874 2.849 -0.116; H -0.740 3.337 -0.413; H -1.625 1.861 -2.474; H 0.429 0.426 -3.407; C 1.161 0.723 2.457; C 0.126 1.664 2.305; C -1.098 0.986 2.435; C -0.820 -0.379 2.682; C 0.574 -0.539 2.700; H 2.221 0.937 2.434; H 0.250 2.721 2.124; H -2.079 1.441 2.417; H -1.552 -1.156 2.850; H 1.106 -1.462 2.877; C 0.991 -2.613 -0.311; C -0.261 -2.818 0.298; C -1.258 -2.476 -0.632; C -0.621 -2.069 -1.828; C 0.766 -2.158 -1.630; H 1.955 -2.808 0.138; H -0.426 -3.177 1.302; H -2.324 -2.572 -0.482; H -1.115 -1.766 -2.739; H 1.528 -1.930 -2.360; C -2.698 0.318 -0.223; O -3.809 0.451 -0.314"}}, {"species": "LaCp3", "name": "tris(cyclopentadienyl)lanthanum", "formula": "C15H15La", "spin": "singlet", "starts_relaxed": {"by the learned potential": 32, "by DFT, until clearly higher": 1}, "in_PBE0-D3(BJ)": {"bonds_to_the_centre": [{"ligand": "Cp", "count": 3, "binds": "by 5 of its 5 possible donor atoms", "distances_Å": {"La–C": [2.808, 2.81, 2.814, 2.815, 2.832]}, "sum_of_those_bonds'_orders": 1.06, "ligand's_intrinsic_charge_e": -0.38}], "angles_degrees": {"Cp–La–Cp": [120]}, "centre's_charge_e": {"intrinsic": 1.15, "Bader": 1.88}, "dipole_moment_D": 0.01, "highest_filled_level_eV": -5.94, "orbital_gap_eV": 4.54, "zero_point_energy_kJ_per_mol": 657.5, "entropy_at_298_K_J_per_mol_K": 501, "strongest_harmonic_infrared_bands_[cm⁻¹,km/mol]": [[230, 32], [263, 60], [783, 587], [793, 90], [1039, 93]], "atoms_Å": "La 0.000 0.000 0.000; C -1.678 0.941 -2.046; C -0.981 -0.130 -2.630; C 0.368 0.259 -2.779; C 0.499 1.575 -2.300; C -0.761 1.994 -1.834; H -2.733 0.961 -1.811; H -1.404 -1.080 -2.923; H 1.156 -0.336 -3.221; H 1.406 2.159 -2.287; H -0.994 2.967 -1.423; C 2.585 -0.332 1.067; C 2.692 0.777 0.198; C 1.975 1.843 0.767; C 1.424 1.395 1.987; C 1.813 0.057 2.177; H 3.047 -1.299 0.923; H 3.238 0.803 -0.733; H 1.873 2.835 0.350; H 0.839 1.990 2.676; H 1.560 -0.564 3.022; C -1.232 -2.513 0.309; C -2.313 -1.632 0.126; C -2.390 -0.798 1.256; C -1.367 -1.179 2.152; C -0.651 -2.237 1.567; H -0.924 -3.291 -0.376; H -2.965 -1.597 -0.734; H -3.130 -0.027 1.427; H -1.177 -0.741 3.121; H 0.187 -2.757 2.007"}}, {"species": "CO", "name": "carbon monoxide", "formula": "CO", "smiles": "[C-]#[O+]", "spin": "singlet"}], "run_times": ["search over shapes, conformers and spins, with the learned potential OrbMol-v2, 3 runs (2 to 33 atoms): 11 to 482 s each on 4 vCPUs (AMD EPYC, Intel Xeon).", "PBE0-D3(BJ) relaxations and vibrations, in the DFT code, 2 runs (31 to 33 atoms): 278 to 775 s each on 16 vCPUs (AMD EPYC).", "single points in four functionals, with PBE0's charges and bond orders, in the DFT code, 2 runs (31 to 33 atoms): 197 to 425 s each on 16 vCPUs (AMD EPYC).", "PBE0-D3(BJ) relaxations and vibrations, in the DFT code (2 atoms): 6 s on 4 vCPUs (AMD EPYC).", "single points in four functionals, with PBE0's charges and bond orders, in the DFT code (2 atoms): 9 s on 4 vCPUs (AMD EPYC).", "PBE0 single points without and with spin–orbit coupling, in the DFT code, 2 runs (31 to 33 atoms): 15 to 55 s each on 16 vCPUs (AMD EPYC).", "CCSD(T) in a triple-zeta basis, and MP2 in a quadruple-zeta one, in the DFT code, 2 runs (31 to 33 atoms): 145 to 146 s each on one H200.", "PBE0 single points without and with spin–orbit coupling, in the DFT code (2 atoms): 3 s on 4 vCPUs (AMD EPYC).", "CCSD(T) in a triple-zeta basis, and MP2 in a quadruple-zeta one, in the DFT code (2 atoms): 3 s on 4 vCPUs (AMD EPYC).", "PBE0-D3(BJ) single points of the two unrelaxed fragments, in the DFT code (31 atoms): 46 s on 16 vCPUs (AMD EPYC)."]}